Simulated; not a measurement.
{"formula": "ZnGeP2", "space_group": "I-42d", "property": "relaxed structure and ground state", "method": {"name": "LAK", "program": "VASP 6.6.1", "in_general": "The crystal is relaxed with density functional theory in VASP, a plane-wave PAW code, using LAK, a meta-GGA functional, with spin. DFT starts from a learned potential's guess (PET-MAD or PET-OMat) where that lies near the starting structure, and from the starting structure too where the guess goes far. A few collinear magnetic orders are tried wherever a moment survives, and the relaxation keeps the starting symmetry unless such an order lowers it. All this is at 0 K, for perfectly ordered crystals, without zero-point energy, spin–orbit coupling, a Hubbard U or long-range dispersion forces. VASP gives the energies, forces and stresses, and our own optimiser moves the atoms and the cell, with the stress corrected for the finite cutoff."}, "structure": {"cell": {"a": 5.525, "c": 10.861}, "sites": [["Zn", "4a", 0, 0, 0], ["Ge", "4b", 0, 0, 0.5], ["P", "8d", 0.2567, 0.25, 0.125]], "relaxed_in": "LAK", "starting_structure": "a measured one from the Crystallography Open Database", "before_relaxation": {"space_group": "I-42d", "cell": {"a": 5.46, "c": 10.76}, "sites": [["Zn", "4a", 0, 0, 0], ["Ge", "4b", 0, 0, 0.5], ["P", "8d", 0.264, 0.25, 0.125]]}}, "values": {"volume_Å3_per_atom": 20.72, "density_g_per_cm3": 4.01, "formation_energy_eV_per_atom": -0.335, "band_gap_eV": 1.84, "least_direct_gap_eV": 2.01, "magnetic_order": "none"}, "measured": ["Measured at an unlisted temperature: a = 5.460 Å and c = 10.760 Å (Pfister, Acta Crystallographica 11, 221, 1958; COD 2310649). The relaxed volume is 3.4% larger. In the measured cell, the relaxed fractional coordinates put every atom within 0.04 Å of its measured place."], "notes_on_the_results": {"notes": ["Relaxed ZnGeP₂: space group I-42d, 8 atoms in the primitive cell, 20.72 Å³ per atom, 4.01 g/cm³", "Neighbours: Zn has 4 P at 2.40 Å [ZnP₄ tetrahedron]. Ge has 4 P at 2.36 Å [GeP₄ tetrahedron]. P has 2 Ge at 2.36 Å and 2 Zn at 2.40 Å. The shortest Zn–Zn distance is 3.87 Å, Zn–Ge 3.87 Å and Ge–Ge 3.87 Å.", "Formation energy: −0.335 eV per atom, from hcp Zn (space group P6_3/mmc), Ge (space group Fd-3m) and black P (space group Cmce; measured enthalpies usually start from red P or else from white P, which lies higher).", "Magnetism: no moments survive from a start with parallel spins.", "Band gap (LAK): 1.84 eV, indirect, from Γ to the zone-boundary point k = (0.5, 0.5, 0). The least direct gap is 2.01 eV, at Γ. Here k is in the reciprocal axes of the conventional cell."]}, "run_times": {"this_calculation": ["VASP, LAK single point, 2 runs (8 atoms): 73 s (32 k-points, spin-polarised, light settings) and 1.9 min (147 k-points) on 4 vCPUs (AMD EPYC).", "The learned potential PET-OMat, finite-difference Hessian to precondition DFT's relaxation (8 atoms): 14 s on 4 vCPUs (AMD EPYC).", "VASP, LAK relaxation (8 atoms, 32 k-points, 4 steps): 3.8 min on 4 vCPUs (AMD EPYC).", "VASP, LAK single point with band energies (8 atoms, 75 k-points, bands at 87 k-points): 6.0 min on 4 vCPUs (AMD EPYC).", "Together these used 53 vCPU-minutes."]}}